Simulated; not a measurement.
{"formula": "BaSi2O5", "space_group": "Pnma", "property": "relaxed structure and ground state", "method": {"name": "RPBE", "program": "dft", "in_general": "The crystal is relaxed with density functional theory in a plane-wave PAW code, using RPBE, a GGA functional, with spin. DFT starts from a learned potential's guess (PET-MAD or PET-OMat) where that lies near the starting structure, and from the starting structure too where the guess goes far. A few collinear magnetic orders are tried wherever a moment survives, and the relaxation keeps the starting symmetry unless such an order lowers it. All this is at 0 K, for perfectly ordered crystals, without zero-point energy, spin–orbit coupling, a Hubbard U or long-range dispersion forces."}, "values": {"volume_Å3_per_atom": 16.32, "density_g_per_cm3": 3.48, "formation_energy_eV_per_atom": -2.777, "band_gap_eV": 4.88, "least_direct_gap_eV": 5.07, "magnetic_order": "none"}, "structure": {"cell": {"a": 13.849, "b": 7.883, "c": 4.784}, "sites": [["Ba", "4c", 0.0442, 0.25, 0.2053], ["Si", "8d", 0.1846, 0.5484, 0.6553], ["O", "4c", 0.3355, 0.25, 0.0713], ["O", "8d", 0.0874, 0.0349, 0.7723], ["O", "8d", 0.2188, 0.0485, 0.3623]], "relaxed_in": "RPBE", "starting_structure": "a measured one from the Crystallography Open Database", "before_relaxation": {"space_group": "Pnma", "cell": {"a": 13.53, "b": 7.69, "c": 4.63}, "sites": [["Ba", "4c", 0.045, 0.25, 0.213], ["Si", "8d", 0.183, 0.55, 0.637], ["O", "4c", 0.348, 0.25, 0.02], ["O", "8d", 0.084, 0.03, 0.772], ["O", "8d", 0.22, 0.06, 0.354]]}}, "measured": ["Measured at an unlisted temperature: a = 13.530 Å, b = 7.690 Å and c = 4.630 Å (Douglass, American Mineralogist 43, 517, 1958; COD 9000082). The relaxed volume is 8.4% larger. In the measured cell, the relaxed fractional coordinates put every atom within 0.30 Å of its measured place."], "notes_on_the_results": {"notes": ["Relaxed BaSi₂O₅: space group Pnma, 32 atoms in the primitive cell, 16.32 Å³ per atom, 3.48 g/cm³", "Neighbours: Ba has 9 O at 2.74 to 3.25 Å. Si has 4 O (1 at 1.60 and 3 at 1.66 Å) [SiO₄ tetrahedron, angles 106 to 118°]. O1 has 2 Si at 1.66 Å (146° apart) and 1 Ba at 3.08 Å. O2 has 1 Si at 1.60 Å and 3 Ba (1 at 2.74, 1 at 2.89 and 1 at 3.25 Å). O3 has 2 Si at 1.66 Å (137° apart) and 1 Ba at 2.99 Å. The shortest Si–Si distance is 3.10 Å and Ba–Si 3.61 Å.", "DFT ends in this structure both from the starting structure and from a learned potential's guess.", "Formation energy: −2.777 eV per atom, from bcc Ba (space group Im-3m), Si (space group Fd-3m) and O₂ molecules.", "Magnetism: no moments survive from a start with parallel spins.", "Band gap (RPBE): 4.88 eV, indirect, from the zone-boundary point k = (0, 0.5, 0) to Γ. The least direct gap is 5.07 eV, at Γ. Here k is in the reciprocal axes of the conventional cell."]}, "run_times": {"this_calculation": ["The learned potential PET-MAD, first guess at the structure, which DFT may not use (32 atoms): 14 s on 4 vCPUs (AMD EPYC).", "RPBE single point, 3 runs (32 atoms): from 19 s (72 k-points) to 20 s (24 k-points, spin-polarised) on 4 vCPUs (AMD EPYC), summing to 59 s.", "RPBE relaxation (32 atoms, 24 k-points, 9 steps): 22 s on 16 vCPUs (Intel Xeon).", "RPBE relaxation (32 atoms, 12 k-points, 9 steps): 18 s on 4 vCPUs (AMD EPYC).", "RPBE single point with band energies (32 atoms, 24 k-points, bands at 45 k-points): 9 s on 16 vCPUs (AMD EPYC).", "RPBE single point with band energies (32 atoms, 24 k-points, bands at 8 k-points): 14 s on 4 vCPUs (AMD EPYC).", "Together these used 15 vCPU-minutes."]}}